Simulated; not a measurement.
{"fragment": "C6H6", "formula": "C6H6", "covered_by": "O*, 18 in the cell, or 16.2 a nm²", "abbreviations": {"C6H6": "benzene, C6H6"}, "face": "Mo(321)", "about": "Part of a network of reactions for the thermal atomic layer deposition of Mo on itself. The slab was cut from the crystal at rev-vdW-DF2's lattice (a = 3.149 Å), and is 8.2 Å thick, with its lowest 45% of atoms held. It has narrow (110) terraces, between close-packed steps. In rev-vdW-DF2's tests of this slab with Cl, CO and an adatom, a finer k-mesh than the energies' moved an energy of adsorption by up to 0.02 eV (0.9%), a wider cell (where the site was the same) by 0.010 eV (0.5%), and more held layers by 0.007 eV (0.4%), where the percentages are of those energies' mean size.", "method": "Plane-wave PAW DFT in our DFT code. rev-vdW-DF2 made the structures and vibrations, from starts that learned potentials proposed, and r²SCAN+rVV10, optB88-vdW and RPBE are single points on those structures. optB88-vdW is close kin to rev-vdW-DF2, so their agreement shows little. RPBE has no dispersion, so it binds large fragments too weakly, to the slab and to each other. A star marks what is adsorbed. Energies are electronic, with no zero-point energy unless they say so. PET-MAD ran with D3 dispersion. The slab is Mo66, with its lowest 30 atoms held, in a cell of 1.11 nm² by 25 Å, with a dipole correction. Its k-mesh is 2×2 shifted for structures and 3×3 for energies, which are extrapolated from a Gaussian smearing of 0.2 eV. Each energy had a search for lower electronic states. rev-vdW-DF2's also tested for a magnet, and the other methods have spin only where it found one. In a bond or a structure the slab's atoms are marked (s) and the layer's (l), and z is from the slab's highest atom under the layer alone. Atoms count as bonded within 1.22 times the sum of their covalent radii plus 0.1 Å, and hollows of different stacking aren't told apart. Wavenumbers are with the slab held still, so by the reduced mass the stretch of a bond to one of its atoms is too low, by up to about half where that atom is much the lighter. The layer is held still too, so the stretch of a heavy atom's bond to one of its light atoms can be several times too low. The layer's copies are spectators, and whatever the equation names is added to them. Every structure has that same count, which stay whole on the slab but are arranged anew, and its energy is taken against the layer alone, as its own search arranged it, which needn't be the lowest way. What is added can squeeze the spectators into the rest of a small cell, which can cost more than on a wide face at this coverage. Only a metal atom that is added, bare or in a complex, may bond to spectators, and not if one of its ligands is their like. Any other bond to one counts as another species, and so as another step. Whether such a layer would form, or last at a process's temperature, isn't tested here.", "the_layer_alone_in_rev-vdW-DF2": {"copies_by_their_bonds": {"O to 2 Mo": 6, "O to 3 Mo": 6, "O to 4 Mo": 6}}, "known_errors": ["Against 9 binding energies of H, O and small molecules on Ru, Rh and Ir, derived from measurements, the mean absolute error was 0.33 eV (29% of the mean size) in rev-vdW-DF2, 0.49 (43%) in r²SCAN+rVV10, 0.33 (29%) in optB88-vdW and 0.29 (25%) in RPBE. In rev-vdW-DF2, all of them were too strong. RPBE's error is mostly that of NH₃ and two alkanes, which it binds too weakly or not at all. In rev-vdW-DF2, 7 differences between them of over 0.2 eV (0.61 on average) were 25% off, and 100% had the right sign. So rev-vdW-DF2 missed our pass mark (0.2 eV and 25%, with differences under 50% off and 85% right in sign). Trends between faces are barely tested. No measured case had a halogen, a precursor or a large ligand, or was on Mo or a compound.", "That check is of clean faces. Among spectators only two values were checked, water's binding among O on Ru and CO's barrier to burning among O on Rh (with 0.44 of a layer, against the measured 0.5), and the mean absolute error was 0.18 eV (20% of the mean size) in rev-vdW-DF2, 0.33 (37%) in r²SCAN+rVV10, 0.18 (21%) in optB88-vdW and 0.27 (30%) in RPBE. These are too few for a pass.", "A lower arrangement may exist. A fragment that is no step's reactant has seldom had such a start.", "Of 161 random states and tops on covered faces, a search twice as long from another seed found one lower by over 0.1 eV for 29 (18%), by 1.12 eV at most, and only a higher one for 25. It found one for 1 of the 2 that had none.", "In 14 random cases with no spin in the narrower cells, VASP's r²SCAN+rVV10 gave the saddles' heights over their two ends within 0.008 eV of this program's on average (1.0% of their mean size), and 0.04 eV at worst."], "search": "The learned potential PET-MAD relaxed 68 starts, and then 48 changes to the lowest. One more had DFT's state on the clean face, held while the spectators settled. Some were set aside, as two spectators came within bonding distance (41 starts); one of the slab's atoms left its site (4 starts). Another learned potential relaxed the lowest again. DFT relaxed 2 of the proposed structures.", "reaction": "C6H6(g) → C6H6*", "its_energy_eV": {"covered": {"rev-vdW-DF2": -0.63, "r²SCAN+rVV10": -0.69, "optB88-vdW": -0.82, "RPBE": 0.21, "range": "1.03 eV, 175% of their mean size (0.19 eV without RPBE)", "signs": "differ, but only by RPBE's"}, "clean": {"rev-vdW-DF2": -2.47, "r²SCAN+rVV10": -2.82, "optB88-vdW": -2.26, "RPBE": -0.96}}, "rise_from_the_clean_face_eV": {"rev-vdW-DF2": 1.84, "r²SCAN+rVV10": 2.12, "optB88-vdW": 1.45, "RPBE": 1.17, "range": "0.95 eV, 58% of their mean size (0.67 eV without RPBE)", "signs": "agree"}, "in_rev-vdW-DF2": {"bonded": "it lies clear of the slab", "bonded_on_the_clean_face": "C to 2 Mo (×4); C to 1 Mo (×2)", "bonds_to_the_slab_Å": "none, and the nearest contact is 3.48 Å", "own_bonds_Å": {"C1–C3": 1.4, "C3–C5": 1.4, "C5–C7": 1.4, "C7–C9": 1.4, "C1–C11": 1.4, "C9–C11": 1.4}, "bader_charge_e": 0.24, "bader_charges_e": {"C1": -0.01, "C3": -0.0, "C5": -0.0, "C7": -0.01, "C9": -0.01, "C11": -0.01}, "work_function_eV": {"the_layer_alone": 7.2, "with_it": 6.6}, "wavenumbers_cm-1": "21 37 47 78 95 102 388 392 563 564 670 672 826 834 961 963 983 984 997 1025 1033 1129 1131 1147 1341 1343 1460 1462 1472 1475 3078 3082 3091 3099 3103 3109", "to_the_nearest_spectators_Å": ["H10–O(l) 2.55", "H12–O(l) 2.72", "H10–O(l) 2.73"], "structure_Å": "C1 0.00 0.00 3.37; H2 0.83 -0.71 3.38; C3 0.24 1.35 3.65; H4 1.26 1.69 3.87; C5 -0.82 2.27 3.63; H6 -0.63 3.32 3.85; C7 -2.11 1.83 3.34; H8 -2.94 2.55 3.33; C9 -2.36 0.48 3.08; H10 -3.37 0.14 2.87; C11 -1.30 -0.43 3.09; H12 -1.49 -1.49 2.89; O(l) -3.63 -1.85 1.30; O(l) -1.62 -3.69 1.30; O(l) -5.60 0.02 1.31"}, "notes": ["C6H6* is bound differently on the clean face (C to 2 Mo (×4); C to 1 Mo (×2)), so the two faces' values are of unlike states."], "run_times": ["a search for a fragment's layers with the learned potential PET-MAD (92 atoms): 1,956 s on 16 vCPUs (AMD EPYC).", "anneals by molecular dynamics, and relaxations with a learned potential, and not DFT (84 atoms): 116 s on one shared H100.", "relaxations with a learned potential, and not DFT, 2 runs (84 to 96 atoms): 1 to 7 s each on one shared H100.", "rev-vdW-DF2 relaxation of a slab in our DFT code, 4 runs (84 to 96 atoms): 88 to 300 s each on 16 vCPUs (AMD EPYC).", "rev-vdW-DF2 single point on a slab in our DFT code, with a search for lower electronic states, 3 runs (84 to 96 atoms): 29 to 661 s each on 16 vCPUs (AMD EPYC).", "a search for a fragment's poses with the learned potential PET-MAD (78 atoms): 1,181 s on 16 vCPUs (Intel Xeon).", "a search for a fragment's poses among spectators with the learned potential PET-MAD (96 atoms): 752 s on 16 vCPUs (Intel Xeon).", "a search for spectators' places around a held fragment with the learned potential PET-MAD (96 atoms): 142 s on 16 vCPUs (Intel Xeon).", "r²SCAN+rVV10 single point on a slab in our DFT code, with a search for lower electronic states, 2 runs (84 to 96 atoms): 271 to 279 s each on 16 vCPUs (AMD EPYC, Intel Xeon).", "optB88-vdW single point on a slab in our DFT code, with a search for lower electronic states, 2 runs (84 to 96 atoms): 91 to 98 s each on 16 vCPUs (AMD EPYC).", "RPBE single point on a slab in our DFT code, with a search for lower electronic states, 2 runs (84 to 96 atoms): 89 to 159 s each on 16 vCPUs (AMD EPYC, Intel Xeon).", "rev-vdW-DF2 force constants of an adsorbate by finite differences in our DFT code, 2 runs (96 atoms): 786 to 1,033 s each on 16 vCPUs (AMD EPYC, Intel Xeon)."]}